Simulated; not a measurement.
{"formula": "RbNa2BiI6", "space_group": "R3", "property": "electric field gradients and quadrupole couplings", "method": {"name": "r²SCAN+rVV10", "program": "dft", "known_error": "In our tests on 74 crystals, 83 quadrupole couplings of various elements lay typically 10% from the measured ones, and within 25% four times in five, though small ones can be far off."}, "notes": ["The gradients are for atoms at rest. Vzz is the tensor's principal value of largest size. A coupling is the size of eQVzz/h, for the isotope's tabulated quadrupole moment Q (Stone, IAEA, INDC(NDS)-0833, 2021, and for Bi arXiv:2503.19488). A site's number counts its element's sites in the structure's order. The gradients are calculated with harder PAW data than usual, which can change the gradients at elements other than Bi by about a tenth.", "Spin–orbit coupling is left out, which can move the gradients at and beside Bi and I. In our tests it moved some heavy elements' by next to nothing, and Bi's in Bi₂Se₃ by over half.", "The remaining notes are on the crystal's structure and ground state.", "Without spin–orbit coupling, the gap in r²SCAN+rVV10 of a compound of Pb, Bi or Po can be far wider than the real one, as it is in PbTe and Bi₂Te₃.", "With spin–orbit coupling a gap in r²SCAN+rVV10 is usually too narrow, so it needn't be nearer the real one than the gap without."], "structure": {"cell": {"a": 8.099, "c": 22.166}, "sites": [["Rb", "3a", 0, 0, 0], ["Na", "3a", 0, 0, 0.1914], ["Na", "3a", 0, 0, 0.7105], ["Bi", "3a", 0, 0, 0.5231], ["I", "9b", 0.007, 0.3377, 0.1147], ["I", "9b", 0.0777, 0.7344, 0.2765]], "relaxed_in": "r²SCAN+rVV10", "starting_structure": "a calculated one from the Alexandria database"}, "values": {"sites": {"Rb": {"Vzz_1e21_V_per_m2": 1.37, "asymmetry": 0.0, "isotope": "87Rb", "quadrupole_coupling_size_MHz": 4.42, "highest_NQR_line_MHz": 2.21}, "Na1": {"Vzz_1e21_V_per_m2": 0.083, "asymmetry": 0.0, "isotope": "23Na", "quadrupole_coupling_size_MHz": 0.209, "highest_NQR_line_MHz": 0.104}, "Na2": {"Vzz_1e21_V_per_m2": -0.018, "asymmetry": 0.0, "isotope": "23Na", "quadrupole_coupling_size_MHz": 0.046, "highest_NQR_line_MHz": 0.023}, "Bi": {"Vzz_1e21_V_per_m2": -1.46, "asymmetry": 0.0, "Vzz_axis": "along c", "isotope": "209Bi", "quadrupole_coupling_size_MHz": 14.9, "highest_NQR_line_MHz": 2.49}, "I1": {"Vzz_1e21_V_per_m2": 33.8, "asymmetry": 0.33, "isotope": "127I", "quadrupole_coupling_size_MHz": 562, "highest_NQR_line_MHz": 165}, "I2": {"Vzz_1e21_V_per_m2": 36.4, "asymmetry": 0.28, "isotope": "127I", "quadrupole_coupling_size_MHz": 606, "highest_NQR_line_MHz": 179}}}, "ground_state": {"method": "r²SCAN+rVV10", "program": "dft", "energy_above_hull_meV_per_atom": 42, "magnetic_order": "none"}, "notes_on_the_results": {"notes": ["By Löwdin's projections, Bi's p orbital along the axis of Vzz holds 0.76 electrons, and the two across it 0.75 each on average. These counts move charge from anions to cations, so they compare only between sites with like neighbours, and to about 0.03 electron. In our tests an imbalance of under 0.2 electron followed the gradient poorly."]}, "run_times": {"this_property": ["r²SCAN+rVV10 single point with electric field gradients (10 atoms, 100 k-points, 800 eV cutoff): 4.4 min on 4 vCPUs (Intel Xeon).", "r²SCAN+rVV10 single point (10 atoms, 100 k-points): 64 s on 4 vCPUs (Intel Xeon).", "Together these used 22 vCPU-minutes."]}}